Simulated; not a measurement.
{"formula": "Zr2ON2", "space_group": "I4/mmm", "property": "band gap", "method": {"name": "HSE06, without phonons or spin–orbit coupling, but for the values that name the coupling", "program": "dft", "known_error": "In our tests on 150 semiconductors to which it gave 1 to 4 eV, HSE06 missed the measured gap by 0.3 eV on average, and was up to about 1 eV too narrow in ionic ones."}, "notes": ["HSE06's band edges were sought on its k-mesh, at points where the ground state's bands lie at or near their edges, and where its own levels pointed to a narrower gap. So a place that symmetry doesn't fix is usually taken from those bands, and is only rough.", "Coordinates of k are in the reciprocal axes of the conventional cell."], "values": {"band_gap_eV": 2.69, "gap_type": "indirect", "valence_top_at": "near k = (0.22, 0.22, 0)", "conduction_bottom_at": "Γ", "least_direct_gap_eV": 3.05, "least_direct_gap_at": "Γ", "band_gap_with_spin_orbit_eV": 2.69}, "structure": {"cell": {"a": 4.013, "c": 11.053}, "sites": [["Zr", "4e", 0, 0, 0.1776], ["O", "2a", 0, 0, 0], ["N", "4d", 0, 0.5, 0.25]], "relaxed_in": "r²SCAN", "starting_structure": "a calculated one from the Open Quantum Materials Database"}, "ground_state": {"method": "r²SCAN", "program": "dft", "energy_above_hull_meV_per_atom": 53, "band_gap_eV": 2.04, "magnetic_order": "none"}, "notes_on_the_results": {"notes": ["Spin–orbit coupling doesn't change the gap in r²SCAN on this structure, and so is taken not to change HSE06's.", "The remaining notes are on the crystal's structure and ground state.", "The crystal's relaxation began in space group C2/m with 5 atoms in the primitive cell, and ended within 0.03 Å of the higher symmetry of space group I4/mmm.", "The crystal lies 53 meV per atom above another structure of this formula, one from the Materials Project in space group P1."]}, "run_times": {"this_property": ["HSE06 single point with band energies (5 atoms, 147 k-points, bands at 6 k-points): 7 s on 16 vCPUs (Intel Xeon).", "r²SCAN+SOC single point with band energies (5 atoms, 100 k-points, with a search for the band edges over many further k-points): 5 s on 16 vCPUs (AMD EPYC).", "Together these used 3.2 vCPU-minutes.", "Of these, the runs added for a study of the band edges with spin–orbit coupling (methods run: r²SCAN+SOC) used 80 vCPU-seconds.", "A calculation may also rest on runs that weren't added for it."]}}